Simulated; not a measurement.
{"formula": "ScMg2Ag", "space_group": "F-43m", "property": "surface energy and work function", "of": {"face": "(1 0 0)", "terminations": ["half a plane of MgAg, with ScMg at 1.71 Å beneath it as cut", "half a plane of MgAg, with ScMg at 1.71 Å beneath it as cut"]}, "method": {"name": "r²SCAN on a slab", "program": "dft", "known_error": "In our r²SCAN tests, work functions were 0.2 eV too low on average and up to 0.7 (37 faces of 16 crystals), and five elements' mean surface energies within 21% of measurement; compounds' are untested."}, "notes": ["The surface stress is rough: in our test on one face of a metal, it went from 0.8 to 1.9 N/m with the mesh and the thickness.", "The cut leaves half of one plane on each side, and a face that ends in a whole plane can have very different values.", "The cut breaks 25.6 Mg–Ag (2.96 to 3.42 Å), 17.1 Sc–Mg (2.96 to 3.42 Å), 8.5 Mg–Mg (2.96 Å) and 8.5 Sc–Ag (2.96 Å) bonds per nm², for the two new faces together.", "The slab's two sides end in the same planes, but their atoms may lie differently, so its energy and stress are their means, and any pair of numbers has one for each.", "The slab is bare and stoichiometric. A learned potential (PET-OMat) chose its cut and starting positions, from which r²SCAN relaxed it, with its middle held. A reconstruction may have been missed, and no other thickness was tried."], "values": {"mean_surface_energy_J_per_m2": 1.22, "work_function_eV": [3.63, 3.64], "mean_tensile_surface_stress_averaged_over_directions_N_per_m": 1.1, "outer_atoms_move_out_from_slab_middle_A": [{"Mg": 0.25, "Ag": -0.3}, {"Mg": 0.27, "Ag": -0.29}]}, "structure": {"cell": {"a": 6.847}, "sites": [["Sc", "4a", 0, 0, 0], ["Mg", "4b", 0.5, 0.5, 0.5], ["Mg", "4c", 0.25, 0.25, 0.25], ["Ag", "4d", 0.75, 0.75, 0.75]], "relaxed_in": "r²SCAN", "starting_structure": "a calculated one from the Open Quantum Materials Database", "slab": {"atoms": 40, "thickness_A": 17.1, "surface_cell": {"a": 4.84, "b": 9.68, "gamma": 90.0}}}, "ground_state": {"method": "r²SCAN", "program": "dft", "energy_above_hull_meV_per_atom": 8, "magnetic_order": "none"}, "notes_on_the_results": {"notes": ["Another cut of this face gives 1.14 J/m², as the mean of its two sides.", "Another cut of this face gives 1.09 J/m²."]}, "run_times": {"this_property": ["The learned potential PET-OMat, first guess at the structure, which DFT may not use (4 atoms): 8 s on 4 vCPUs (AMD EPYC).", "The learned potential PET-OMat, screening and relaxations of candidate slabs, 3 runs (at most 112 atoms): from 54 s (1 face) to 2.0 min (8 faces) on 16 vCPUs, summing to 4.1 min.", "r²SCAN relaxation in a fixed cell (24 atoms, 48 k-points, cell with vacuum, 4 steps): 3.2 min on 4 vCPUs (Intel Xeon Platinum 8488C).", "r²SCAN single point, 3 runs: from 40 s (4 atoms, 2,592 k-points) to 1.8 min (24 atoms, 96 k-points, cell with vacuum) on 4 vCPUs, summing to 3.6 min.", "r²SCAN relaxation in a fixed cell, 5 runs (cell with vacuum): from 21 s (16 atoms, 64 k-points, 4 steps) to 87 s (40 atoms, 32 k-points, 4 steps) on 16 vCPUs, summing to 4.8 min.", "r²SCAN single point, 7 runs: from 20 s (20 atoms, 144 k-points, cell with vacuum) to 3.0 min (40 atoms, 64 k-points, cell with vacuum) on 16 vCPUs, summing to 9.3 min.", "r²SCAN single point, 2 runs (4 atoms): 69 s (2,448 k-points) and 76 s (2,736 k-points) on 4 vCPUs (Intel Xeon).", "Together these used 5.5 vCPU-hours.", "These runs were for 6 cuts of its faces together."]}}